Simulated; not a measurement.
{"formula": "ScNi5Si2", "space_group": "Immm", "property": "orbital make-up of the electronic states", "method": {"name": "r²SCAN, with Löwdin's projections of the states", "program": "our DFT code", "known_error": "In our tests on 61 crystals, our DFT code and VASP agreed within 0.05 eV on a centre and 1 point on a share nine times in ten, but another choice of orbitals often changes a share by 10 to 60% of itself, and typically moves a centre by 0.1 eV, or by 0.3 for an early metal's d and 0.7 for a metal's p."}, "notes": ["Our DFT code projects the states on free atoms' orbitals, made orthogonal by Löwdin's method, and our own script averages over energy, so counts and shares are approximate.", "A shell's centre is the mean energy of the middle 80% of its filled states, over all its element's atoms, and its marks are the means around their 10% and 90% points. Its count includes its share of the bonds, so a formally empty shell has one too.", "Energies are from the Fermi level, and states are counted down to −12 eV, or −17 for Sc 3d and Si 3p. A shell may have gaps between its marks, so its centre is a mean and needn't be a level. Weight in a distant band can pull a mark far out, and the centre too.", "Densities of states are of both spins, and are converged to about 5%, except beside narrow peaks and in dips. Those at the Fermi level are averaged over about 0.1 eV, so beside a steep edge they take in its tail.", "The rest of the states lies in shells that aren't named, such as most elements' outer s, or in no orbital, as between the atoms. Most metals' empty p shells aren't projected on, so their neighbours' counts and shares take in part of that weight.", "The d shell of Sc is wide enough to take in part of the neighbours' states, so its weight in the filled states and at the Fermi level can be too high."], "structure": {"cell": {"a": 3.433, "b": 6.529, "c": 8.88}, "sites": [["Sc", "2a", 0, 0, 0], ["Ni", "2d", 0.5, 0, 0.5], ["Ni", "8l", 0, 0.1907, 0.3546], ["Si", "4j", 0.5, 0, 0.2491]], "relaxed_in": "r²SCAN", "starting_structure": "a calculated one from the Alexandria database"}, "values": {"filled_shells": {"Sc 3d": {"electrons_per_atom": 1.9, "centre_eV": -2.44, "lower_mark_eV": -6.1, "upper_mark_eV": -0.5}, "Ni 3d": {"electrons_per_atom": 8.9, "centre_eV": -2.35, "lower_mark_eV": -4.1, "upper_mark_eV": -1.0}, "Si 3p": {"electrons_per_atom": 3.1, "centre_eV": -4.47, "lower_mark_eV": -6.6, "upper_mark_eV": -1.5}}, "states_at_the_fermi_level_per_eV_per_atom": 0.49, "mean_states_per_eV_per_atom_in_ranges_from_the_fermi_level": {"−1.5 to 0 eV": 1.04, "−0.3 to 0 eV": 0.37, "0 to 0.3 eV": 0.61, "0 to 1.5 eV": 0.56}, "shares_at_the_fermi_level_percent": {"Ni 3d": 63, "Si 3p": 14, "Sc 3d": 12, "the rest": 12}, "states_at_the_fermi_level_per_eV_per_atom_of_its_element": {"Sc 3d": 0.46, "Ni 3d": 0.49, "Si 3p": 0.27}}, "ground_state": {"method": "r²SCAN", "program": "our DFT code", "energy_above_hull_meV_per_atom": 75, "magnetic_order": "none"}, "notes_on_the_results": {"notes": ["Within 1.5 eV of the Fermi level the density of states, per eV and atom and averaged over about 0.1 eV, is highest (2.18) at the lower end of that range. Within 1.5 eV of the Fermi level it is lowest (0.35) at −0.15 eV."]}, "run_times": {"this_property": ["Our DFT code, r²SCAN single point with density of states (8 atoms, 12×12×12 k-mesh, 22×22×22 k-mesh for the density of states): 59 s on 16 vCPUs (AMD EPYC)."]}}